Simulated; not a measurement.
{"formula": "Sc5CN4", "space_group": "I4/m", "property": "electric field gradients and quadrupole couplings", "method": {"name": "r²SCAN", "program": "dft", "known_error": "In our tests on 74 crystals, 83 quadrupole couplings of various elements lay typically 10% from the measured ones, and within 25% four times in five, though small ones can be far off."}, "caution": "Some of these results are doubtful; see the notes after them.", "values": {"sites": null}, "structure": {"cell": {"a": 7.188, "c": 4.508}, "sites": [["Sc", "2a", 0, 0, 0], ["Sc", "8h", 0.1954, 0.3963, 0], ["C", "2b", 0, 0, 0.5], ["N", "8h", 0.0993, 0.6993, 0]], "relaxed_in": "r²SCAN", "starting_structure": "a calculated one from the Alexandria database"}, "ground_state": {"method": "r²SCAN", "program": "dft", "energy_above_hull_meV_per_atom": 100, "magnetic_order": "none"}, "notes_on_the_results": {"notes": ["The gradients are for atoms at rest. Vzz is the tensor's principal value of largest size, in 10²¹ V/m², and η its asymmetry. C_Q is the size of eQVzz/h, for ⁴⁵Sc, which has spin 7/2 and Q = −220 mb (Stone, IAEA, INDC(NDS)-0833, 2021). A site's number counts its element's sites in the structure's order. None is given as a value, since a gradient at Sc didn't settle.", "The gradient at Sc1 didn't settle, since its Vzz of about +0.15 changes by 0.12 on a coarser mesh of k-points.", "At Sc2, Vzz = −1.00 at right angles to c (along its bonds to C and N) and η = 0.80, so ⁴⁵Sc has C_Q = 5.31 MHz and its highest NQR line at 1.06 MHz.", "Vzz at other sites: C +1.18, N −0.20 (with η = 0.90, so of unsure sign).", "At another element's site that isn't called unsure, a coarser mesh of k-points may change the gradient by up to a quarter, or by 0.04 × 10²¹ V/m² where it is small."]}, "run_times": {"this_property": ["r²SCAN single point with electric field gradients, 2 runs (10 atoms): 9 s (2,048 k-points) and 15 s (4,000 k-points) on 16 vCPUs (AMD EPYC)."]}}